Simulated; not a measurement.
{"formula": "Na2LiLaI6", "space_group": "R3", "property": "orbital make-up of the electronic states", "method": {"name": "r²SCAN+rVV10, with Löwdin's projections of the states", "program": "our DFT code", "known_error": "In our tests on 61 crystals, our DFT code and VASP agreed within 0.05 eV on a centre and 1 point on a share nine times in ten, but another choice of orbitals often changes a share by 10 to 60% of itself, and typically moves a centre by 0.1 eV, or by 0.3 for an early metal's d and 0.7 for a metal's p."}, "notes": ["Our DFT code projects the states on free atoms' orbitals, made orthogonal by Löwdin's method, and our own script averages over energy, so counts and shares are approximate.", "A shell's centre is the mean energy of the middle 80% of its filled states, over all its element's atoms, and its marks are the means around their 10% and 90% points. Its count includes its share of the bonds, so a formally empty shell has one too.", "Energies are from the valence-band top, and states are counted down to −12 eV, or −17 for La 5d and I 5p. A shell may have gaps between its marks, so its centre is a mean and needn't be a level. Weight in a distant band can pull a mark far out, and the centre too.", "The shares of the highest filled and the lowest empty state are means over any states that are degenerate with them. Those within 0.3 eV can differ, since a flatter band nearby can outweigh that state.", "The rest of the states lies in shells that aren't named, such as most elements' outer s, or in no orbital, as between the atoms. Most metals' empty p shells aren't projected on, so their neighbours' counts and shares take in part of that weight.", "The d shell of La is wide enough to take in part of the neighbours' states, so its weight in the filled states can be too high.", "The f shell of La is empty in the free atom, so its count is mixed in from other states, and its weight in the filled states depends much on the projection.", "r²SCAN puts the empty f levels of La too low, so their share of the lowest empty states can be too high.", "These states are calculated without spin–orbit coupling, which would split I 5p.", "The remaining notes are on the crystal's structure and ground state.", "The gap of a halide in r²SCAN+rVV10 is typically 25 to 35% too narrow, by our tests.", "With spin–orbit coupling a gap in r²SCAN+rVV10 is usually too narrow, so it needn't be nearer the real one than the gap without."], "structure": {"cell": {"a": 7.806, "c": 21.45}, "sites": [["Na", "3a", 0, 0, 0], ["Na", "3a", 0, 0, 0.4984], ["Li", "3a", 0, 0, 0.1907], ["La", "3a", 0, 0, 0.6862], ["I", "9b", 0.0199, 0.6838, 0.2616], ["I", "9b", 0.0308, 0.3521, 0.7664]], "relaxed_in": "r²SCAN+rVV10", "starting_structure": "a calculated one from the Alexandria database"}, "values": {"filled_shells": {"La 5d": {"electrons_per_atom": 1.7, "centre_eV": null, "lower_mark_eV": null, "upper_mark_eV": -0.7}, "La 4f": {"electrons_per_atom": 0.2, "centre_eV": -0.63, "lower_mark_eV": -2.6, "upper_mark_eV": -0.1}, "I 5p": {"electrons_per_atom": 5.5, "centre_eV": -1.04, "lower_mark_eV": -2.1, "upper_mark_eV": -0.2}}, "shares_within_0.3_eV_of_the_valence_band_top_percent": {"I 5p": 97, "La 4f": 1, "La 5d": 1, "the rest": 1}, "shares_within_0.3_eV_of_the_conduction_band_bottom_percent": {"La 4f": 96, "I 5p": 1, "La 5d": 1, "the rest": 1}, "shares_of_the_highest_filled_state_percent": {"I 5p": 96, "La 4f": 3, "the rest": 1}, "shares_of_the_lowest_empty_state_percent": {"La 4f": 99, "the rest": 1}}, "ground_state": {"method": "r²SCAN+rVV10", "program": "our DFT code", "energy_above_hull_meV_per_atom": 46, "magnetic_order": "none"}, "notes_on_the_results": {"notes": ["Part of La 5d lies far down, among the s bands, which pull its lower mark down to −9.6 eV, and can pull its centre too, which comes out at −2.17 eV, so neither is given as a value."]}, "run_times": {"this_property": ["Our DFT code, r²SCAN+rVV10 single point with density of states (10 atoms, 4×4×4 k-mesh, 9×9×9 k-mesh for the density of states): 58 s on 16 vCPUs (Intel Xeon)."]}}